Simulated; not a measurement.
{"formula": "Ca5Al6O14", "space_group": "Cmc2_1", "property": "Bader charges", "method": {"name": "r²SCAN, with Bader's analysis of the density", "program": "our DFT code", "known_error": "In our tests on over 100 crystals, our DFT code's and VASP's mean charges of an element differed by 0.01 e in the median, and by about 0.3 e at most, in perchlorates, where our DFT code's match a calculation with all the electrons."}, "notes": ["Sites are numbered by element in the order of the structure's list, and are given only where an element's atoms differ by 0.05 e or more.", "A Bader charge is not an oxidation state: in a salt it's usually smaller, and in an alloy it also counts how the atoms share the space.", "Our own script averages the atoms' charges, and gives any maximum of the density on a bond between two like atoms of a non-metal or metalloid to those atoms.", "The remaining notes are on the crystal's structure and ground state.", "The gap in r²SCAN is typically 20 to 30% too narrow, by our tests."], "values": {"mean_charges_e": {"Ca": 1.6, "Al": 2.55, "O": -1.67}, "charges_of_unlike_sites_e": {"Ca1": 1.65, "Ca2": 1.59, "Ca3": 1.6, "O1": -1.7, "O2": -1.6, "O3": -1.68, "O4": -1.63, "O5": -1.68, "O6": -1.7, "O7": -1.61, "O8": -1.68, "O9": -1.69}, "mean_basin_volumes_Å3": {"Ca": 12.1, "Al": 3.5, "O": 16.9}}, "structure": {"cell": {"a": 11.264, "b": 10.977, "c": 10.283}, "sites": [["Ca", "4a", 0, 0.0245, 0], ["Ca", "8b", 0.1416, 0.3182, 0.0423], ["Ca", "8b", 0.1586, 0.3936, 0.4917], ["Al", "4a", 0, 0.201, 0.3019], ["Al", "4a", 0, 0.4988, 0.7785], ["Al", "8b", 0.1435, 0.1459, 0.7325], ["Al", "8b", 0.2442, 0.0985, 0.2657], ["O", "4a", 0, 0.1272, 0.6737], ["O", "4a", 0, 0.1987, 0.1329], ["O", "4a", 0, 0.3544, 0.3528], ["O", "4a", 0, 0.4929, 0.1093], ["O", "8b", 0.1271, 0.4358, 0.8562], ["O", "8b", 0.1263, 0.1317, 0.3703], ["O", "8b", 0.1593, 0.1488, 0.9015], ["O", "8b", 0.2152, 0.2767, 0.6656], ["O", "8b", 0.2261, 0.0249, 0.6566]], "relaxed_in": "r²SCAN", "starting_structure": "a measured one from the Crystallography Open Database"}, "ground_state": {"method": "r²SCAN", "program": "our DFT code", "energy_above_hull_meV_per_atom": 0, "magnetic_order": "none"}, "run_times": {"this_property": ["Our DFT code, r²SCAN single point with Bader charges (50 atoms, 72 k-points): 26 s on 16 vCPUs (AMD EPYC)."]}}